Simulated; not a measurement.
{"formula": "FrPaB2O6", "space_group": "Pmn2_1", "property": "spin–orbit splittings at the band edges", "method": {"name": "r²SCAN with spin–orbit coupling", "program": "dft", "known_error": "In our tests on 11 semiconductors with no atom heavier than tellurium, r²SCAN's split-off energies were typically 5% under the measured ones (in Carrier and Wei, arXiv:cond-mat/0403409), while its gaps are usually too narrow, and its spin splittings have had only one test against measurement (Sakano et al., arXiv:1205.3005)."}, "notes": ["The bands, and so the gap, were made self-consistent with spin–orbit coupling, with no atom moved.", "Coordinates of k are in the reciprocal axes of the conventional cell.", "The remaining notes are on the crystal's structure and ground state.", "Nearly all the compounds of Fr from which the hull is built are copies of like elements' compounds, so a missing competing phase is likelier than usual.", "Few compounds of Pa have been made, so a missing competing phase is likelier than usual.", "Where empty 5f levels set the gap, that in r²SCAN can be far narrower than a hybrid functional's, and we haven't tested it against measurement.", "With spin–orbit coupling a gap in r²SCAN is usually too narrow, so it needn't be nearer the real one than the gap without."], "caution": "Some of these results are doubtful; see the notes after them.", "values": {"r²SCAN_gap_without_the_coupling_eV": 3.6, "r²SCAN_gap_with_the_coupling_eV": 3.24, "valence_top_at": "near k = (0.12, 0, 0)", "conduction_bottom_at": "near k = (0, 0.47, 0)", "valence_spin_splitting_meV": 17, "valence_spin_splitting_coefficient_α_eV_Å": 0.14, "conduction_spin_splitting_meV": 6, "conduction_spin_splitting_coefficient_α_eV_Å": 0.07}, "structure": {"cell": {"a": 7.879, "b": 4.225, "c": 10.519}, "sites": [["Fr", "2a", 0, 0.0409, 0], ["Pa", "2a", 0, 0.4215, 0.3987], ["B", "4b", 0.1601, 0.5146, 0.6847], ["O", "2a", 0, 0.5333, 0.7421], ["O", "2a", 0, 0.9211, 0.398], ["O", "4b", 0.1806, 0.4338, 0.5605], ["O", "4b", 0.2048, 0.4151, 0.2596]], "relaxed_in": "r²SCAN", "starting_structure": "a guess, made by putting other elements into a known structure and scaling its cell"}, "ground_state": {"method": "r²SCAN", "program": "dft", "energy_above_hull_meV_per_atom": 0, "magnetic_order": "none"}, "notes_on_the_results": {"notes": ["Without the coupling, the valence edge at Γ has three levels within 155 meV. With it, the second pair of levels there lies 105 meV lower than the first, and the third 404 meV lower. The closest fit to one threefold level has a split-off energy of 333 meV. That doesn't count as a value, since without the coupling another level lies only 259 meV beyond them, and may be among those pairs.", "Without the coupling, the conduction edge isn't a threefold level that lies clear of the other bands, so it gets no split-off energy.", "Spins at the valence edge: the band's two branches lie 17 meV apart. The edge lies 0.096 Å⁻¹ from Γ, where time reversal makes them meet, and 4.4 meV higher than the band there. Near Γ they part by 2αk, with a linear coefficient α of 0.14 eV Å along [0 1 0], 0.09 along [1 0 0], and next to nothing at right angles to both. The spins mix Rashba's pattern with Dresselhaus's. Their component along any one axis makes up at most 90% of their squared length, with each direction of k weighted by its splitting squared. But the spin–orbit field that splits the branches keeps less to one axis than the spins do, since they follow it more fully along some axes than along others. The field's share, which is the largest α² over the sum of α² along α's three principal axes, is 70%, and counts as the overall share. Rashba's pattern makes up 20% of the spins' squared length, with the same weights.", "Spins at the conduction edge: the band's two branches lie 6.4 meV apart. The edge lies 0.046 Å⁻¹ from the zone-boundary point k = (0, 0.5, 0), where time reversal makes them meet, and 1.5 meV lower than the band there. Near that point they part by 2αk, with a linear coefficient α of 0.07 eV Å along [0 1 0] and next to nothing across it. The spins keep mostly to one axis, along [1 0 0]. Their component along it makes up 99% of their squared length, with each direction of k weighted by its splitting squared. Rashba's pattern makes up 58% of the spins' squared length, with the same weights."]}, "run_times": {"this_property": ["r²SCAN+SOC single point with band energies (20 atoms, 36 k-points, with a search for the band edges over many further k-points): 5.3 min on 16 vCPUs (AMD EPYC)."]}}